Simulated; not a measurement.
{"formula": "YAgAu4", "space_group": "P6/mmm", "property": "Bader charges", "method": {"name": "r²SCAN, with Bader's analysis of the density", "program": "our DFT code", "known_error": "In our tests on over 100 crystals, our DFT code's and VASP's mean charges of an element differed by 0.01 e in the median, and by about 0.3 e at most, in perchlorates, where our DFT code's match a calculation with all the electrons."}, "notes": ["A Bader charge is not an oxidation state: in a salt it's usually smaller, and in an alloy it also counts how the atoms share the space.", "Our own script averages the atoms' charges, and gives any maximum of the density on a bond between two like atoms of a non-metal or metalloid to those atoms.", "Electrons between the atoms, as in an electride, count as an atom's unless the density has a maximum there.", "The values leave out spin–orbit coupling."], "values": {"mean_charges_e": {"Y": 1.91, "Ag": 0.11, "Au": -0.5}, "mean_basin_volumes_Å3": {"Y": 14.5, "Ag": 17.6, "Au": 21.5}}, "structure": {"cell": {"a": 4.699, "c": 6.183}, "sites": [["Y", "1a", 0, 0, 0], ["Ag", "1b", 0, 0, 0.5], ["Au", "4h", "1/3", "2/3", 0.2625]], "relaxed_in": "r²SCAN", "starting_structure": "a calculated one from the Alexandria database"}, "ground_state": {"method": "r²SCAN", "program": "our DFT code", "energy_above_hull_meV_per_atom": 74, "magnetic_order": "none"}, "run_times": {"this_property": ["Our DFT code, r²SCAN single point with Bader charges (6 atoms, 968 k-points): 14 s on 4 vCPUs (AMD EPYC)."]}}